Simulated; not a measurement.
{"formula": "CsRbAgSb", "space_group": "Ama2", "property": "electric field gradients and quadrupole couplings", "method": {"name": "r²SCAN+rVV10", "program": "dft", "known_error": "In our tests on 74 crystals, 83 quadrupole couplings of various elements lay typically 10% from the measured ones, and within 25% four times in five, though small ones can be far off."}, "notes": ["The gradients are for atoms at rest. Vzz is the tensor's principal value of largest size. A coupling is the size of eQVzz/h, for the isotope's tabulated quadrupole moment Q (Stone, IAEA, INDC(NDS)-0833, 2021).", "Spin–orbit coupling is left out, which can move the gradients at and beside Sb. In our tests it moved some heavy elements' by next to nothing, and Bi's in Bi₂Se₃ by over half.", "The remaining notes are on the crystal's structure and ground state.", "The gap in r²SCAN+rVV10 is typically 20 to 30% too narrow, by our tests."], "caution": "The crystal's structure or ground state is in some doubt; see the notes after the results.", "values": {"sites": {"Cs": {"Vzz_1e21_V_per_m2": -4.84, "asymmetry": 0.21, "isotope": "133Cs", "quadrupole_coupling_size_MHz": 0.401, "highest_NQR_line_MHz": 0.086}, "Rb": {"Vzz_1e21_V_per_m2": -2.21, "asymmetry": 0.25, "isotope": "87Rb", "quadrupole_coupling_size_MHz": 7.13, "highest_NQR_line_MHz": 3.6}, "Ag": {"Vzz_1e21_V_per_m2": -19.3, "asymmetry": 0.02}, "Sb": {"Vzz_1e21_V_per_m2": -9.4, "asymmetry": 0.68, "Vzz_axis": "at 85° to its shortest bond (to Ag)", "isotope": "121Sb", "quadrupole_coupling_size_MHz": 123, "highest_NQR_line_MHz": 34.4}}}, "structure": {"cell": {"a": 6.602, "b": 8.428, "c": 11.22}, "sites": [["Cs", "4b", 0.25, 0.1516, 0], ["Rb", "4b", 0.25, 0.1535, 0.3378], ["Ag", "4a", 0, 0, 0.6749], ["Sb", "4b", 0.25, 0.2517, 0.6676]], "relaxed_in": "r²SCAN+rVV10", "starting_structure": "a calculated one from the Open Quantum Materials Database"}, "ground_state": {"method": "r²SCAN+rVV10", "program": "dft", "energy_above_hull_meV_per_atom": 10, "magnetic_order": "none"}, "notes_on_the_results": {"notes": ["By Löwdin's projections, Sb's p orbital along the axis of Vzz holds 1.48 electrons, and the two across it 1.37 each on average. These counts move charge from anions to cations, so they compare only between sites with like neighbours, and to about 0.03 electron. In our tests an imbalance of under 0.2 electron followed the gradient poorly.", "The remaining notes are on the crystal's structure and ground state.", "The crystal lies 10 meV per atom above another structure of this formula, one from OQMD in space group P2_1/m."]}, "run_times": {"this_property": ["r²SCAN+rVV10 single point with electric field gradients (8 atoms, 144 k-points): 44 s on 4 vCPUs (Intel Xeon).", "r²SCAN+rVV10 single point (8 atoms, 144 k-points): 38 s on 4 vCPUs (Intel Xeon).", "Together these used 5.5 vCPU-minutes."]}}